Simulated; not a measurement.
{"formula": "Pd9Cu2In", "space_group": "P4/mmm", "property": "relaxed structure and formation energy", "method": {"name": "r²SCAN", "program": "dft", "known_error": "On alloys and other crystals with few anions or none in our tests, it missed measured formation enthalpies by 0.05 eV per atom and volumes by 1.5% on average. Its competing phases and elements may have used any of our builds. Put on one zero, their energies agreed within 0.13 meV per atom in nine of ten, but about one magnetic run in fifty ended in another state."}, "notes": ["A learned potential took the relaxation's first steps, and DFT finished it. No distortion of lower symmetry was looked for, except any that an order of spins or orbitals brings, so the crystal may be unstable against one.", "The hull is built from a list of measured and predicted phases of these elements, in the same method. Most of those were relaxed by a learned potential and then loosely by DFT, which in a few left the potential's cell as it was.", "In our tests the cohesive energies of 22 transition metals missed by 0.4 eV per atom on average, and a compound carries its elements' errors in proportion.", "The states at the Fermi level are averaged over about 0.1 eV.", "A label such as Pd1 counts that element's sites, in the structure's order.", "The formation energy is relative to fcc Pd (ferromagnetic in r²SCAN, unlike the real metal; the moments lower that metal by about 10 meV per Pd atom), fcc Cu and tetragonal In.", "Our list of phases has no other structure of this formula, so none was compared."], "structure": {"cell": {"a": 3.911, "c": 11.565}, "sites": [["Pd", "1a", 0, 0, 0], ["Pd", "2e", 0, 0.5, 0.5], ["Pd", "2g", 0, 0, 0.339], ["Pd", "4i", 0, 0.5, 0.1768], ["Cu", "2h", 0.5, 0.5, 0.3387], ["In", "1c", 0.5, 0.5, 0]], "relaxed_in": "r²SCAN", "before_relaxation": {"source": "a calculated one from the Alexandria database", "space_group": "P4/mmm", "cell": {"a": 3.947, "c": 11.787}, "sites": [["Pd", "1a", 0, 0, 0], ["Pd", "2e", 0, 0.5, 0.5], ["Pd", "2g", 0, 0, 0.3387], ["Pd", "4i", 0, 0.5, 0.1764], ["Cu", "2h", 0.5, 0.5, 0.3386], ["In", "1c", 0.5, 0.5, 0]]}}, "values": {"formation_energy_eV_per_atom": -0.192, "energy_above_hull_meV_per_atom": 22, "cohesive_energy_eV_per_atom": 4.12, "band_gap_eV": 0.0, "states_at_fermi_level_per_eV_per_atom": 0.89, "unenhanced_sommerfeld_coefficient_mJ_per_K2_per_mol_of_atoms": 2.09, "density_g_per_cm3": 11.26, "volume_Å3_per_atom": 14.74, "magnetic_order": "none", "dimensions_of_bonding": 3, "is_polar": false, "nearest_neighbours_Å": {"Pd–Cu": 2.7, "Pd–Pd": 2.7, "Pd–In": 2.77}, "neighbours": {"Pd1": "4 In at 2.77 Å and 8 Pd at 2.83 Å [cuboctahedron]", "Pd2": "8 Pd (4 at 2.70 and 4 at 2.77 Å) and 4 Cu at 2.70 Å [cuboctahedron]", "Pd3": "8 Pd (4 at 2.70 and 4 at 2.71 Å) and 4 Cu at 2.77 Å [cuboctahedron]", "Pd4": "2 Cu at 2.71 Å, 8 Pd (2 at 2.71, 4 at 2.77 and 2 at 2.83 Å) and 2 In at 2.83 Å [cuboctahedron]", "Cu": "12 Pd (4 at 2.70, 4 at 2.71 and 4 at 2.77 Å) [cuboctahedron]", "In": "12 Pd (4 at 2.77 and 8 at 2.83 Å) [cuboctahedron]"}, "shortest_distances_of_other_pairs_Å": {"Cu–Cu": 3.73, "In–In": 3.91, "Cu–In": 3.92}, "lowest_mixture_of_other_formulas": [{"formula": "Pd8In", "space_group": "I4/mmm", "share_of_atoms": 0.562, "formation_energy_eV_per_atom": -0.231, "structure_is_from": "Alexandria"}, {"formula": "PdCu", "space_group": "Pm-3m", "share_of_atoms": 0.333, "formation_energy_eV_per_atom": -0.124, "structure_is_from": "the Materials Project"}, {"formula": "Pd4In", "space_group": "I4/m", "share_of_atoms": 0.104, "formation_energy_eV_per_atom": -0.414, "structure_is_from": "our own calculations"}], "energy_above_that_mixture_meV_per_atom": 22}, "notes_on_the_results": {"notes": ["The relaxed crystal is itself among the listed phases, one from Alexandria.", "No lower state came from starting with parallel or opposed spins. The first, coarse run had moments, which died in the relaxation."]}, "run_times": {"relaxation_and_ground_state": ["The learned potential PET-MAD, first guess at the structure, which DFT may not use (12 atoms): 14 s on 4 vCPUs (Intel Xeon).", "r²SCAN single point, 13 runs (12 atoms): from 18 s (196 k-points, light settings) to 54 s (243 k-points, spin-polarised, light settings) on 4 vCPUs (Intel Xeon), summing to 8.3 min.", "r²SCAN single point, 6 runs (spin-polarised, light settings): from 12 s (12 atoms, 243 k-points) to 43 s (24 atoms, 100 k-points) on 16 vCPUs (Intel Xeon), summing to 2.8 min.", "r²SCAN relaxation, 3 runs (12 atoms): from 20 s (486 k-points, 5 steps) to 37 s (200 k-points, spin-polarised, 5 steps) on 16 vCPUs (Intel Xeon), summing to 84 s.", "r²SCAN single point with band energies (12 atoms, 256 k-points, bands at 126 k-points): 38 s on 16 vCPUs (Intel Xeon).", "Together these used 1.9 vCPU-hours."]}}